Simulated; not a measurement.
{"formula": "Rb4GeTcS6", "space_group": "P1", "property": "magnetic ground state among collinear orders", "method": {"name": "r²SCAN+rVV10", "program": "dft", "known_error": "On insulators without a U in our tests, it told rightly whether a magnet has a net moment or is an antiferromagnet in 124 of 135, missed measured ordered moments by 0.4 μB on average, and gave an order to 9 of 22 that really have none. Its competing phases and elements may have used any of our builds. Put on one zero, their energies agreed within 0.13 meV per atom in nine of ten, but about one magnetic run in fifty ended in another state."}, "notes": ["The moments are spins alone, and a site's is that within a sphere whose radius is about 0.4 of its atom's shortest bond.", "A label such as S1 counts that element's sites, in the structure's order.", "Without a U, the gap in r²SCAN+rVV10 of a compound with moments on an open d shell can be several times too narrow."], "caution": "Some of these results are doubtful; see the notes after them.", "values": {"magnetic_order": "antiferromagnetic", "kind_of_order_is_decided_in_this_method": true, "net_moment_μB_per_formula_unit": 0.0, "site_moments_μB": {"Tc": [0.55, -0.55], "S1": [0.05, -0.05], "S3": [0.06, -0.06]}, "list_of_orders": [{"order": "the ground state's order (spins opposed in all of the Tc–Tc pairs at 6.78 Å, all at 7.31 Å and none at 8.73 Å)", "energy_meV_per_magnetic_atom": -2.0}, {"order": "spins opposed in all of the Tc–Tc pairs at 6.78 Å, all at 7.31 Å and all at 8.73 Å", "energy_meV_per_magnetic_atom": -2.0}, {"order": "spins opposed in all of the Tc–Tc pairs at 6.78 Å, none at 7.31 Å and none at 8.73 Å", "energy_meV_per_magnetic_atom": -1.3}, {"order": "spins opposed in all of the Tc–Tc pairs at 6.78 Å, none at 7.31 Å and all at 8.73 Å", "energy_meV_per_magnetic_atom": -1.2}, {"order": "parallel spins", "energy_meV_per_magnetic_atom": 0}]}, "structure": {"cell": {"a": 6.781, "b": 7.307, "c": 8.728, "alpha": 71.88, "beta": 69.27, "gamma": 65.15}, "sites": [["Rb", "1a", 0, 0, 0], ["Rb", "1a", 0.1745, 0.3786, 0.2853], ["Rb", "1a", 0.429, 0.731, 0.4538], ["Rb", "1a", 0.7635, 0.628, 0.8194], ["Ge", "1a", 0.7238, 0.1294, 0.4447], ["Tc", "1a", 0.4579, 0.2434, 0.8316], ["S", "1a", 0.2672, 0.5598, 0.87], ["S", "1a", 0.3752, 0.1624, 0.6364], ["S", "1a", 0.4738, 0.0037, 0.0554], ["S", "1a", 0.7095, 0.3686, 0.2214], ["S", "1a", 0.7999, 0.2129, 0.6499], ["S", "1a", 0.9163, 0.8138, 0.4078]], "relaxed_in": "r²SCAN+rVV10", "starting_structure": "a calculated one from the Open Quantum Materials Database"}, "ground_state": {"method": "r²SCAN+rVV10", "program": "dft", "energy_above_hull_meV_per_atom": 61}, "notes_on_the_results": {"notes": ["By their coarse meshes of k-points, the list's energies can be several meV off.", "Spins are opposed in all of the Tc–Tc pairs at 6.78 Å and in all at 7.31 Å. The spins form alternating (110) layers, 5.4 Å apart. With its spins parallel, the net moment is 1.00 μB per formula unit, which counts the spin outside the spheres too.", "This is the lowest state found from nine collinear starts. The list's distances and energies, per Tc, are from rougher runs with fewer k-points, on the structure relaxed from parallel spins. With the full k-points, and relaxed only where that promised a gain, this state lies 2.0 meV per Tc below parallel spins. Relaxing this order promised next to no gain, so its structure is the one to which the parallel start relaxed. The list leaves out further states, from −1.0 up."]}}